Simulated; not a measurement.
{"subject": "Diffusion of Zr along the Σ9 (114)[1-10] symmetric tilt boundary of Mo (bcc)", "series": ["Solutes and the host's own atoms diffusing along the Σ9 (114)[1-10] symmetric tilt boundary of Mo (bcc), in which the moving element changes", "Diffusion of Zr along grain boundaries of Mo (bcc), in which the boundary changes", "Diffusion of Zr along the Σ9 (114)[1-10] symmetric tilt boundary of metals, in which the host changes"], "method": "Plane-wave PAW r²SCAN, at a cutoff of 450 eV, with no spin–orbit coupling, zero-point energy, tunnelling or entropy. The periodic cell has 144 sites and one defect, 8.9 Å from its images. Its size is fixed, as are the atoms at its second boundary, 13.6 Å away. The perfect crystal's cell has 128 sites, and meshes that are about as dense. A learned potential proposed the defect's forms and the hops between them, some of several atoms at once, within about 4.5 Å of the boundary. An optimiser of ours then relaxed on r²SCAN's forces the forms that might be lowest, and the forms and saddles of the lowest routes, aiming at 0.03 eV/Å, on 5 k-points and with a Gaussian smearing of 0.25 eV. Those runs had no spin. It passed by those of the host's hops that the potential, corrected by the case's DFT results, put about 0.3 eV or more under their route's top. Hops in which atoms pass from site to site in a ring round the cell were left out. Each relaxed hop was traced from end to end, in steps that move no atom by more than about 1 Å, so a short one may have no points but its ends and its top. No frequencies were calculated. Each energy is a single point on 24 k-points, with a search for lower electronic states, extrapolated from a smearing of 0.15 eV. There the program solves a few k-points and interpolates to the rest, and the search's trials take a coarser mesh. The other methods are such single points on r²SCAN's deciding structures, on 24 k-points, scaled to their own volume of Mo: PBEsol (300 eV, lengths × 0.9932) and RPBE (300 eV, lengths × 1.008). Lengths, charges and moments are r²SCAN's. A route is a chain of hops that carries Zr on without end, at least partly along the named direction, and its migration barrier is its highest point over that defect's lowest form. A guest and its vacancy or extra atom travel together, within about half the cell's width, so routes on which they part are left out. Each activation energy counts from the lowest state in its own cell, so where the boundary binds the mover it can have a higher one than the crystal and still carry more. An activation energy adds the cost of forming that defect from the lowest state of Zr in the same cell, with the host's atoms taken from or given to the perfect crystal.", "known_errors": "In random cases without a gap, a second search, twice as hard and on another potential, changed the easiest direction's value by 0.03 eV on average (2% of the mean value), and by over 0.1 eV in 4 of 32, and the other direction's by 0.02 eV on average (1% of the mean value), and by over 0.1 eV in 3 of 32. In tests, mostly of metals' grain boundaries, a new search in a cell of about twice the area changed the easiest direction's value by 0.15 eV on average (8% of the mean value), and by over 0.1 eV in 7 of 12, and the other direction's by 0.13 eV on average (6% of the mean value), and by over 0.1 eV in 3 of 11. One ordered boundary or interface at 0 K isn't a real one, which is more disordered and has many routes.", "lab_check": "This sort missed its lab check, of activation energies in metals. Differences between guests in one metal were off by 0.41 eV, or 148% of their measured size. Differences between metals' self-diffusion were off by 0.50 eV, or 54% of their measured size. Most guests' measurements are of the triple product, which includes segregation, and were compared with the route's top over the guest in the perfect crystal. The median of three of our higher-energy boundaries stood for a polycrystal. Each was taken in its easiest direction, though a real polycrystal needs the harder ones too.", "clean_boundary": {"method": "r²SCAN", "crystal": "bcc", "sigma": 9, "disorientation_deg": 38.94, "energy_J_m2": 2.092, "excess_volume_A": 0.28, "work_of_separation_J_m2": 4.62, "roomiest_hole_radius_A": 2.16, "roomiest_hole_radius_in_the_bulk_A": 1.76, "repeat_in_coincidence_cells": 1, "found_by": "A search of 4,079 trials on interatomic potentials, ranked by the learned PET-MAD, varied the grains' slide, the boundary's number of atoms and its repeat, at the crystal's composition. r²SCAN relaxed the lowest candidates, and this is the lowest of those that ended soundly, or the simplest that ties with it."}, "doubts": ["Some of these results are doubtful; see the notes after them."], "in_the_perfect_crystal": [{"defect": "Zr on a site", "searched": {"PET-MAD": {"starts": 5, "forms": 1}, "r²SCAN": {"forms": 1}}, "forms": [{"form": "A", "Zr": {"neighbours_A": {"Mo": [2.78, 2.78, 2.78, 2.78, 2.78, 2.78, 2.78, 2.78, 3.17, 3.17, 3.17, 3.17, 3.17, 3.17]}, "next_atom_beyond_those_A": 4.46, "Voronoi_volume_A3": 16.4, "from_the_nearest_Mo_site_A": 0.0, "Bader_charge_e": 1.2}, "over_the_lowest_form_eV": {"r²SCAN": 0.0}}], "lowest_form_over_the_lowest_state_of_Zr_here_eV": {"r²SCAN": 0.0, "PBEsol": 0.0, "RPBE": 0.0}}, {"defect": "Zr in place of Mo, with one Mo vacancy", "searched": {"PET-MAD": {"starts": 25, "forms": 6, "paths": 12}, "r²SCAN": {"forms": 2, "paths": 2}}, "forms": [{"form": "A", "Zr": {"neighbours_A": {"Mo": [2.75, 2.75, 2.75, 2.84, 2.84, 2.84, 2.96, 3.08, 3.08, 3.08, 3.26, 3.27, 3.27]}, "next_atom_beyond_those_A": 4.24, "Voronoi_volume_A3": 18.7, "from_the_nearest_Mo_site_A": 0.23, "Bader_charge_e": 1.25}, "emptiest_Mo_site_before_it_was_emptied": {"neighbours_A": {"Mo": [2.73, 2.73, 2.73, 2.73, 2.73, 2.73, 2.73, 2.73, 3.15, 3.15, 3.15, 3.15, 3.15, 3.15]}, "next_atom_beyond_those_A": 4.46, "Voronoi_volume_A3": 15.6}, "nearest_atom_to_that_site_now_A": 2.5, "Zr_to_that_A": 2.5, "over_the_lowest_form_eV": {"r²SCAN": 0.0}}, {"form": "B", "Zr": {"neighbours_A": {"Mo": [2.78, 2.78, 2.78, 2.78, 2.78, 2.78, 2.79, 2.79, 3.16, 3.16, 3.16, 3.16, 3.18, 3.18]}, "next_atom_beyond_those_A": 4.45, "Voronoi_volume_A3": 16.4, "from_the_nearest_Mo_site_A": 0.02, "Bader_charge_e": 1.2}, "emptiest_Mo_site_before_it_was_emptied": {"neighbours_A": {"Mo": [2.73, 2.73, 2.73, 2.73, 2.73, 2.73, 2.73, 2.73, 3.15, 3.15, 3.15, 3.15, 3.15, 3.15]}, "next_atom_beyond_those_A": 4.46, "Voronoi_volume_A3": 15.6}, "nearest_atom_to_that_site_now_A": 2.68, "Zr_to_that_A": 4.44, "over_the_lowest_form_eV": {"r²SCAN": 0.21}}], "lowest_form_over_the_lowest_state_of_Zr_here_eV": {"r²SCAN": 2.87, "PBEsol": 2.82, "RPBE": 2.59}, "main_hops": [{"hop": 1, "between_forms": ["A", "A"], "atoms_that_move_A": [["Zr", 2.28]], "Zr_at_the_top": {"neighbours_A": {"Mo": [2.74, 2.74, 2.74, 2.74, 2.74, 2.74]}, "next_atom_beyond_those_A": 3.4, "Voronoi_volume_A3": 20.4, "Bader_charge_e": 1.22}, "top_over_its_two_ends_eV": {"r²SCAN": [0.74, 0.74]}, "top_over_the_lowest_form_eV": {"r²SCAN": 0.74}}, {"hop": 2, "between_forms": ["A", "B"], "atoms_that_move_A": [["Mo", 2.65]], "Mo_at_the_top": {"neighbours_A": {"Mo": [2.64, 2.67, 2.67, 2.72, 2.72, 2.75, 3.17, 3.17], "Zr": [3.13]}, "next_atom_beyond_those_A": 3.62, "Voronoi_volume_A3": 19.3, "Bader_charge_e": 0.05}, "top_over_its_two_ends_eV": {"r²SCAN": [1.47, 1.26]}, "top_over_the_lowest_form_eV": {"r²SCAN": 1.47}}], "lowest_route_in_any_direction": {"hops_in_a_repeat": 7, "repeat_A": 2.74, "highest_hop": 2, "migration_barrier_eV": {"r²SCAN": 1.47, "PBEsol": 1.35, "RPBE": 1.3}}}, {"defect": "Zr as an interstitial, or on a site beside an interstitial Mo atom", "not_calculated": "The learned potential put this defect's forms, and any routes that it found, over 1 eV above another's."}], "at_the_boundary": [{"defect": "Zr on a site", "searched": {"PET-MAD": {"starts": 28, "forms": 12}, "r²SCAN": {"forms": 1}}, "forms": [{"form": "A", "Zr": {"height_A": 0.11, "neighbours_A": {"Mo": [2.8, 2.99, 3.06, 3.07, 3.07, 3.1, 3.1, 3.1, 3.11, 3.15, 3.18, 3.33, 3.33, 3.36, 3.36, 3.6, 3.63]}, "next_atom_beyond_those_A": 4.45, "Voronoi_volume_A3": 20.2, "from_the_nearest_Mo_site_A": 0.2, "Bader_charge_e": 1.45}, "over_the_lowest_form_eV": {"r²SCAN": 0.0}}], "lowest_form_over_the_lowest_state_of_Zr_here_eV": {"r²SCAN": 0.0, "PBEsol": 0.0, "RPBE": 0.0}}, {"defect": "Zr in place of Mo, with one Mo vacancy", "searched": {"PET-MAD": {"starts": 284, "forms": 276, "paths": 382}, "r²SCAN": {"forms": 25, "paths": 17, "further_tops_looked_at": 8}}, "forms": [{"form": "A", "Zr": {"height_A": 0.1, "neighbours_A": {"Mo": [3.02, 3.07, 3.08, 3.08, 3.12, 3.12, 3.13, 3.17, 3.17, 3.18, 3.18, 3.22, 3.23, 3.23, 3.65, 3.67]}, "next_atom_beyond_those_A": 4.23, "Voronoi_volume_A3": 21.5, "from_the_nearest_Mo_site_A": 0.28, "Bader_charge_e": 1.44}, "emptiest_Mo_site_before_it_was_emptied": {"height_A": 0.08, "neighbours_A": {"Mo": [2.55, 2.6, 2.64, 2.67, 2.67, 2.67, 2.67, 2.96, 2.97, 3.07, 3.07]}, "next_atom_beyond_those_A": 4.21, "Voronoi_volume_A3": 15.1}, "nearest_atom_to_that_site_now_A": 2.19, "Zr_to_that_A": 2.45, "over_the_lowest_form_eV": {"r²SCAN": 0.0}}, {"form": "B", "Zr": {"height_A": 0.05, "neighbours_A": {"Mo": [2.78, 2.95, 3.01, 3.07, 3.07, 3.07, 3.1, 3.1, 3.12, 3.19, 3.3, 3.31, 3.32, 3.36, 3.56, 3.63]}, "next_atom_beyond_those_A": 4.3, "Voronoi_volume_A3": 20.8, "from_the_nearest_Mo_site_A": 0.26, "Bader_charge_e": 1.4}, "emptiest_Mo_site_before_it_was_emptied": {"height_A": 2.09, "neighbours_A": {"Mo": [2.6, 2.64, 2.72, 2.73, 2.73, 2.8, 2.89, 2.89, 3.12, 3.12, 3.16, 3.17, 3.17]}, "next_atom_beyond_those_A": 4.03, "Voronoi_volume_A3": 16.2}, "nearest_atom_to_that_site_now_A": 2.38, "Zr_to_that_A": 3.09, "over_the_lowest_form_eV": {"r²SCAN": 1.17}}, {"form": "C", "Zr": {"height_A": 1.54, "neighbours_A": {"Mo": [2.67, 2.79, 2.95, 2.97, 3.04, 3.08, 3.12, 3.15, 3.16, 3.3, 3.3, 3.33, 3.41]}, "next_atom_beyond_those_A": 3.49, "Voronoi_volume_A3": 19.8, "from_the_nearest_Mo_site_A": 0.67, "Bader_charge_e": 1.27}, "emptiest_Mo_site_before_it_was_emptied": {"height_A": 1.47, "neighbours_A": {"Mo": [2.63, 2.64, 2.67, 2.67, 2.68, 2.68, 2.73, 2.85, 3.07, 3.17, 3.17, 3.29, 3.29]}, "next_atom_beyond_those_A": 4.32, "Voronoi_volume_A3": 15.7}, "nearest_atom_to_that_site_now_A": 1.9, "Zr_to_that_A": 3.4, "host_atoms_well_off_their_sites": 1, "over_the_lowest_form_eV": {"r²SCAN": 1.37}}, {"form": "D", "Zr": {"height_A": 1.51, "neighbours_A": {"Mo": [2.62, 2.74, 3.01, 3.1, 3.11, 3.17, 3.18, 3.21, 3.22, 3.28, 3.35]}, "next_atom_beyond_those_A": 3.43, "Voronoi_volume_A3": 22.0, "from_the_nearest_Mo_site_A": 0.64, "Bader_charge_e": 1.33}, "emptiest_Mo_site_before_it_was_emptied": {"height_A": 0.3, "neighbours_A": {"Mo": [2.64, 2.85, 2.89, 2.89, 3.02, 3.07, 3.07, 3.14, 3.21, 3.21, 3.29, 3.29, 3.3, 3.38, 3.38, 3.41]}, "next_atom_beyond_those_A": 3.83, "Voronoi_volume_A3": 19.3}, "nearest_atom_to_that_site_now_A": 2.35, "Zr_to_that_A": 2.48, "over_the_lowest_form_eV": {"r²SCAN": 2.23}}, {"form": "E", "Zr": {"height_A": 1.73, "neighbours_A": {"Mo": [2.38, 2.58, 2.72, 2.82, 2.88, 2.92, 2.95, 3.02, 3.08]}, "next_atom_beyond_those_A": 3.11, "Voronoi_volume_A3": 17.1, "from_the_nearest_Mo_site_A": 1.17, "Bader_charge_e": 1.0}, "emptiest_Mo_site_before_it_was_emptied": {"height_A": 2.09, "neighbours_A": {"Mo": [2.6, 2.64, 2.72, 2.73, 2.73, 2.8, 2.89, 2.89, 3.12, 3.12, 3.16, 3.17, 3.17]}, "next_atom_beyond_those_A": 4.03, "Voronoi_volume_A3": 16.2}, "nearest_atom_to_that_site_now_A": 1.46, "Zr_to_that_A": 2.17, "host_atoms_well_off_their_sites": 2, "over_the_lowest_form_eV": {"r²SCAN": 2.89}}], "main_hops": [{"hop": 1, "between_forms": ["B", "D"], "atoms_that_move_A": [["Zr", 2.65]], "Zr_at_the_top": {"height_A": 1.06, "neighbours_A": {"Mo": [2.57, 2.7, 2.9, 2.94, 3.03, 3.18, 3.2, 3.27]}, "next_atom_beyond_those_A": 3.38, "Voronoi_volume_A3": 23.2, "Bader_charge_e": 1.29}, "top_over_its_two_ends_eV": {"r²SCAN": [1.48, 0.42]}, "top_over_the_lowest_form_eV": {"r²SCAN": 2.65}}, {"hop": 2, "between_forms": ["E", "C"], "atoms_that_move_A": [["Zr", 2.38], ["Mo", 2.08]], "Zr_at_the_top": {"height_A": 1.8, "neighbours_A": {"Mo": [2.42, 2.51, 2.71, 2.83, 2.9]}, "next_atom_beyond_those_A": 3.15, "Voronoi_volume_A3": 19.5, "Bader_charge_e": 1.04}, "top_over_its_two_ends_eV": {"r²SCAN": [0.54, 2.05]}, "top_over_the_lowest_form_eV": {"r²SCAN": 3.43}}], "lowest_route_along_[1-10]": {"hops_in_a_repeat": 12, "repeat_A": {"[1-10]": 4.46, "[22-1]": 0.0}, "highest_hop": 1, "migration_barrier_eV": {"r²SCAN": 2.65, "PBEsol": 2.69, "RPBE": 2.43}}, "lowest_route_along_[22-1]": {"hops_in_a_repeat": 23, "repeat_A": {"[1-10]": 2.23, "[22-1]": 4.73}, "highest_hop": 2, "migration_barrier_eV": {"r²SCAN": 3.43, "PBEsol": 3.34, "RPBE": 3.22}}}, {"defect": "Zr as an interstitial, or on a site beside an interstitial Mo atom", "searched": {"PET-MAD": {"starts": 189, "forms": 122, "paths": 1167}, "r²SCAN": {"forms": 24, "paths": 21, "further_tops_looked_at": 58}}, "forms": [{"form": "A", "Zr": {"height_A": 0.09, "neighbours_A": {"Mo": [2.85, 3.08, 3.13, 3.13, 3.13, 3.14, 3.14, 3.14, 3.14, 3.21, 3.24, 3.25, 3.25, 3.36, 3.36, 3.37, 3.37, 3.72, 3.73]}, "next_atom_beyond_those_A": 4.72, "Voronoi_volume_A3": 20.5, "from_the_nearest_Mo_site_A": 0.22, "Bader_charge_e": 1.52}, "Mo_atom_farthest_off_a_site": {"height_A": 0.06, "neighbours_A": {"Mo": [2.41, 2.54, 2.56, 2.57, 2.74, 2.77, 2.79]}, "next_atom_beyond_those_A": 3.25, "Voronoi_volume_A3": 16.0, "from_the_nearest_Mo_site_A": 1.24}, "Zr_to_that_A": 3.25, "host_atoms_well_off_their_sites": 2, "over_the_lowest_form_eV": {"r²SCAN": 0.0}}, {"form": "B", "Zr": {"height_A": 0.11, "neighbours_A": {"Mo": [2.85, 3.09, 3.1, 3.13, 3.13, 3.14, 3.14, 3.14, 3.15, 3.23, 3.23, 3.25, 3.25, 3.36, 3.36, 3.38, 3.38, 3.71, 3.74]}, "next_atom_beyond_those_A": 4.74, "Voronoi_volume_A3": 20.5, "from_the_nearest_Mo_site_A": 0.2, "Bader_charge_e": 1.51}, "Mo_atom_farthest_off_a_site": {"height_A": 0.13, "neighbours_A": {"Mo": [2.41, 2.52, 2.56, 2.58, 2.75, 2.76, 2.79]}, "next_atom_beyond_those_A": 3.25, "Voronoi_volume_A3": 16.0, "from_the_nearest_Mo_site_A": 1.23}, "Zr_to_that_A": 3.25, "host_atoms_well_off_their_sites": 2, "over_the_lowest_form_eV": {"r²SCAN": 0.02}}, {"form": "C", "Zr": {"height_A": 0.1, "neighbours_A": {"Mo": [2.84, 3.08, 3.11, 3.13, 3.14, 3.14, 3.14, 3.14, 3.14, 3.22, 3.24, 3.25, 3.26, 3.35, 3.37, 3.37, 3.39, 3.71, 3.73]}, "next_atom_beyond_those_A": 4.73, "Voronoi_volume_A3": 20.5, "from_the_nearest_Mo_site_A": 0.21, "Bader_charge_e": 1.51}, "Mo_atom_farthest_off_a_site": {"height_A": 0.03, "neighbours_A": {"Mo": [2.41, 2.53, 2.56, 2.58, 2.74, 2.77, 2.78]}, "next_atom_beyond_those_A": 3.25, "Voronoi_volume_A3": 16.0, "from_the_nearest_Mo_site_A": 1.24}, "Zr_to_that_A": 3.26, "host_atoms_well_off_their_sites": 2, "over_the_lowest_form_eV": {"r²SCAN": 0.04}}, {"form": "D", "Zr": {"height_A": 0.21, "neighbours_A": {"Mo": [2.81, 2.83, 2.89, 2.93, 3.0, 3.11, 3.12, 3.15, 3.16, 3.19, 3.2, 3.25, 3.27, 3.41]}, "next_atom_beyond_those_A": 3.54, "Voronoi_volume_A3": 19.6, "from_the_nearest_Mo_site_A": 0.18, "Bader_charge_e": 1.39}, "Mo_atom_farthest_off_a_site": {"height_A": 1.18, "neighbours_A": {"Mo": [2.47, 2.48, 2.53, 2.62, 2.64, 2.68, 2.72, 2.99, 3.07]}, "next_atom_beyond_those_A": 3.21, "Voronoi_volume_A3": 15.0, "from_the_nearest_Mo_site_A": 1.38}, "Zr_to_that_A": 4.38, "host_atoms_well_off_their_sites": 2, "over_the_lowest_form_eV": {"r²SCAN": 0.81}}, {"form": "E", "Zr": {"height_A": 2.15, "neighbours_A": {"Mo": [2.69, 2.76, 2.76, 2.79, 2.79, 2.81, 2.95, 3.07, 3.07, 3.14, 3.14, 3.17, 3.19, 3.19]}, "next_atom_beyond_those_A": 4.31, "Voronoi_volume_A3": 16.9, "from_the_nearest_Mo_site_A": 0.09, "Bader_charge_e": 1.21}, "Mo_atom_farthest_off_a_site": {"height_A": 0.52, "neighbours_A": {"Mo": [2.37, 2.53, 2.54, 2.72, 2.72, 2.95, 2.96, 2.96, 3.07, 3.07], "Zr": [2.95]}, "next_atom_beyond_those_A": 3.65, "Voronoi_volume_A3": 15.5, "from_the_nearest_Mo_site_A": 1.36}, "Zr_to_that_A": 2.95, "host_atoms_well_off_their_sites": 2, "over_the_lowest_form_eV": {"r²SCAN": 2.07}}, {"form": "F", "Zr": {"height_A": 1.17, "neighbours_A": {"Mo": [2.62, 2.76, 2.76, 2.8, 2.8, 2.81, 2.81, 3.0, 3.14, 3.22, 3.23, 3.46, 3.46]}, "next_atom_beyond_those_A": 3.84, "Voronoi_volume_A3": 17.4, "from_the_nearest_Mo_site_A": 0.31, "Bader_charge_e": 1.05}, "Mo_atom_farthest_off_a_site": {"height_A": 1.05, "neighbours_A": {"Mo": [2.27, 2.53, 2.56, 2.57, 2.69, 3.0], "Zr": [2.8]}, "next_atom_beyond_those_A": 3.1, "Voronoi_volume_A3": 15.4, "from_the_nearest_Mo_site_A": 1.38}, "Zr_to_that_A": 2.8, "host_atoms_well_off_their_sites": 2, "over_the_lowest_form_eV": {"r²SCAN": 2.56}}], "main_hops": [{"hop": 1, "between_forms": ["D", "one that isn't listed"], "atoms_that_move_A": [["Mo", 2.72], ["Mo", 1.36], ["Zr", 0.85]], "Zr_at_the_top": {"height_A": 1.04, "neighbours_A": {"Mo": [2.31, 2.61, 2.67, 2.7, 2.74, 2.8, 2.9, 3.14, 3.16, 3.17, 3.2]}, "next_atom_beyond_those_A": 3.6, "Voronoi_volume_A3": 16.5, "Bader_charge_e": 0.95}, "top": "Its higher end, as no barrier was found between the two.", "top_over_the_lowest_form_eV": {"r²SCAN": 3.08}}, {"hop": 2, "between_forms": ["E", "D"], "atoms_that_move_A": [["Mo", 3.03], ["Zr", 2.87], ["Mo", 2.54], ["Mo", 1.39], ["Mo", 1.27]], "Zr_at_the_top": {"height_A": 0.91, "neighbours_A": {"Mo": [2.41, 2.5, 2.7, 2.86, 2.87, 2.92, 2.99]}, "next_atom_beyond_those_A": 3.09, "Voronoi_volume_A3": 17.3, "Bader_charge_e": 1.03}, "top_over_its_two_ends_eV": {"r²SCAN": [1.07, 2.32]}, "top_over_the_lowest_form_eV": {"r²SCAN": 3.14}}, {"hop": 3, "between_forms": ["F", "C"], "atoms_that_move_A": [["Mo", 3.23], ["Zr", 3.07], ["Mo", 2.36], ["Mo", 1.31], ["Mo", 0.89]], "Zr_at_the_top": {"height_A": 0.23, "neighbours_A": {"Mo": [2.46, 2.56, 2.57, 2.67, 2.73, 2.79, 2.84, 3.01]}, "next_atom_beyond_those_A": 3.16, "Voronoi_volume_A3": 16.4, "Bader_charge_e": 0.81}, "top_over_its_two_ends_eV": {"r²SCAN": [0.75, 3.28]}, "top_over_the_lowest_form_eV": {"r²SCAN": 3.31}}, {"hop": 4, "between_forms": ["one that isn't listed", "C"], "atoms_that_move_A": [["Mo", 3.32], ["Zr", 2.23], ["Mo", 1.67], ["Mo", 1.21]], "Zr_at_the_top": {"height_A": 1.04, "neighbours_A": {"Mo": [2.37, 2.61, 2.64, 2.69, 2.71, 2.88, 2.91, 3.01]}, "next_atom_beyond_those_A": 3.24, "Voronoi_volume_A3": 16.6, "Bader_charge_e": 0.91}, "top_over_the_lowest_form_eV": {"r²SCAN": 3.35}}], "lowest_route_along_[1-10]": {"hops_in_a_repeat": 4, "repeat_A": {"[1-10]": 4.46, "[22-1]": 0.0}, "highest_hop": 2, "migration_barrier_eV": {"r²SCAN": 3.14, "PBEsol": 3.05, "RPBE": 3.04}}, "lowest_route_along_[22-1]": {"hops_in_a_repeat": 6, "repeat_A": {"[1-10]": 2.23, "[22-1]": 4.73}, "highest_hop": 4, "migration_barrier_eV": {"r²SCAN": 3.35, "PBEsol": 3.26, "RPBE": 3.27}}}], "result": {"in the perfect crystal": {"carried_in_r²SCAN_by": "Zr in place of Mo, with one Mo vacancy", "activation_energy_eV": {"r²SCAN": 4.34, "PBEsol": 4.17, "RPBE": 3.89}}, "along [1-10]": {"carried_in_r²SCAN_by": "Zr in place of Mo, with one Mo vacancy", "activation_energy_eV": {"r²SCAN": 3.96, "PBEsol": 3.99, "RPBE": 3.67}}, "along [22-1]": {"carried_in_r²SCAN_by": "Zr as an interstitial, or on a site beside an interstitial Mo atom", "activation_energy_eV": {"r²SCAN": 4.57, "PBEsol": 4.41, "RPBE": 4.33}}, "segregation_energy_eV_negative_if_bound": {"r²SCAN": -1.52, "PBEsol": -1.42, "RPBE": -1.4}, "easiest_top_over_the_lowest_state_in_the_perfect_crystal_eV": {"r²SCAN": 2.45, "PBEsol": 2.57, "RPBE": 2.28}, "easiest_direction_less_the_perfect_crystal_eV": {"r²SCAN": -0.38, "PBEsol": -0.18, "RPBE": -0.22}, "agreement": "The methods agree on the sign. In r²SCAN, PBEsol and RPBE the activation energy is lower along the boundary. They span 0.20 eV, or 53% of the largest.", "with_the_segregation_energy_counted": {"about": "That difference plus the segregation energy is the change in the activation energy of the flux of Zr, while it's dilute and in equilibrium with the perfect crystal. A strongly bound one soon fills its sites, and then gains less.", "easiest_direction_less_the_perfect_crystal_eV": {"r²SCAN": -1.89, "PBEsol": -1.6, "RPBE": -1.62}, "agreement": "The methods agree on the sign. In r²SCAN, PBEsol and RPBE that flux has a lower activation energy along the boundary. They span 0.29 eV, or 15% of the largest."}, "log10_rates": {"about": "The common logarithm of (kT/h) exp(−E/kT), per second, with that activation energy as E. The prefactor is assumed, and entropies and correlation are left out, so it may be off by a few powers of ten.", "at_100_C": {"easiest direction": {"r²SCAN": -40.6, "PBEsol": -41.0, "RPBE": -36.7, "spread": 4.3}, "perfect crystal": {"r²SCAN": -45.7, "PBEsol": -43.4, "RPBE": -39.6, "spread": 6.1}}, "at_400_C": {"easiest direction": {"r²SCAN": -16.5, "PBEsol": -16.7, "RPBE": -14.3, "spread": 2.4}, "perfect crystal": {"r²SCAN": -19.3, "PBEsol": -18.1, "RPBE": -16.0, "spread": 3.3}}}}, "structures": {"of": "Zr in place of Mo, with one Mo vacancy, at the boundary, relaxed in r²SCAN", "cell_A": [[8.9117, 0.0, 0.0], [0.0, 9.4523, 0.0], [0.0, 0.0, 27.2938]], "boundary_at_z_A": 13.65, "symbols": "Mo Mo Mo Mo Mo Mo Mo Mo Mo Mo Mo Mo Mo Mo Mo Mo Mo Mo Mo Mo Mo Mo Mo Mo Mo Mo Mo Mo Mo Mo Mo Mo Mo Mo Mo Mo Mo Mo Mo Mo Mo Mo Mo Mo Mo Mo Mo Mo Mo Mo Mo Mo Mo Mo Mo Mo Mo Mo Mo Mo Mo Mo Mo Mo Mo Mo Mo Mo Mo Mo Mo Mo Mo Mo Mo Mo Mo Mo Mo Mo Mo Mo Mo Mo Mo Mo Mo Mo Mo Mo Mo Mo Mo Mo Mo Mo Mo Mo Mo Mo Mo Mo Mo Mo Mo Mo Mo Mo Mo Mo Mo Mo Mo Mo Mo Mo Mo Mo Mo Mo Mo Mo Mo Mo Mo Mo Mo Mo Mo Mo Mo Mo Mo Mo Mo Mo Mo Mo Mo Mo Mo Mo Zr", "lowest_form_A": [[1.11, 3.7, 0.08], [1.11, 1.07, 0.3], [-1.11, 3.19, 1.47], [3.34, 0.53, 25.36], [-1.11, 3.08, 26.03], [5.57, 3.7, 0.08], [5.57, 1.07, 0.3], [3.34, 3.19, 1.47], [7.8, 0.53, 25.36], [3.34, 3.08, 26.03], [3.34, 8.43, 0.08], [3.34, 5.8, 0.3], [1.11, 7.92, 1.47], [5.57, 5.26, 25.36], [1.11, 7.8, 26.03], [7.8, 8.43, 0.08], [7.8, 5.8, 0.3], [5.57, 7.92, 1.47], [10.03, 5.26, 25.36], [5.57, 7.8, 26.03], [3.34, 0.63, 2.1], [1.12, 2.67, 2.88], [1.12, 0.06, 3.57], [3.34, 2.13, 4.37], [1.12, 4.26, 5.07], [1.11, 1.63, 5.85], [-1.11, 3.74, 6.55], [3.34, 1.1, 7.35], [1.11, 3.22, 8.06], [1.11, 0.58, 8.86], [-1.12, 2.7, 9.52], [3.33, 0.04, 10.34], [1.11, 2.14, 11.04], [-1.14, 4.21, 11.72], [3.34, 1.64, 12.41], [3.3, 1.5, 15.06], [-1.14, 4.1, 15.74], [1.11, 2.04, 16.46], [1.11, 4.66, 17.19], [-1.12, 2.6, 17.97], [1.11, 0.47, 18.64], [1.11, 3.1, 19.44], [3.34, 0.99, 20.15], [-1.11, 3.63, 20.95], [1.11, 1.52, 21.65], [1.12, 4.14, 22.42], [3.34, 2.02, 23.14], [-1.11, 4.68, 23.93], [1.12, 2.56, 24.64], [7.8, 0.63, 2.1], [5.57, 2.67, 2.88], [5.57, 0.06, 3.57], [7.8, 2.13, 4.36], [5.57, 4.26, 5.07], [5.57, 1.63, 5.84], [3.34, 3.74, 6.55], [7.8, 1.1, 7.35], [5.57, 3.22, 8.05], [5.57, 0.58, 8.81], [3.34, 2.7, 9.52], [7.81, 0.04, 10.34], [5.57, 2.16, 11.0], [3.37, 4.21, 11.72], [7.8, 1.63, 12.41], [5.57, 1.03, 13.74], [5.57, 3.67, 13.87], [7.84, 1.5, 15.06], [3.37, 4.1, 15.74], [5.57, 2.05, 16.48], [5.57, 4.67, 17.17], [3.34, 2.6, 17.97], [5.57, 0.48, 18.68], [5.57, 3.1, 19.44], [7.8, 0.99, 20.15], [3.34, 3.63, 20.95], [5.57, 1.52, 21.66], [5.57, 4.14, 22.42], [7.8, 2.02, 23.14], [3.34, 4.68, 23.93], [5.57, 2.56, 24.64], [5.57, 5.35, 2.1], [3.34, 7.39, 2.87], [3.34, 4.79, 3.57], [5.57, 6.86, 4.36], [3.34, 8.99, 5.07], [3.34, 6.36, 5.83], [1.11, 8.47, 6.56], [5.57, 5.83, 7.34], [3.34, 7.95, 8.07], [3.33, 5.32, 8.8], [1.11, 7.45, 9.54], [5.57, 4.79, 10.31], [3.32, 6.92, 11.03], [1.11, 9.02, 12.1], [5.57, 6.4, 12.4], [3.33, 5.74, 13.74], [3.25, 8.45, 13.86], [5.57, 6.3, 15.1], [1.11, 8.89, 15.5], [3.33, 6.81, 16.48], [3.34, 9.39, 17.16], [1.11, 7.34, 17.98], [3.34, 5.2, 18.69], [3.34, 7.84, 19.43], [5.57, 5.72, 20.15], [1.12, 8.36, 20.95], [3.34, 6.25, 21.66], [3.34, 8.87, 22.42], [5.57, 6.75, 23.14], [1.11, 9.41, 23.93], [3.34, 7.28, 24.64], [10.02, 5.35, 2.1], [7.8, 7.39, 2.87], [7.8, 4.79, 3.57], [10.03, 6.86, 4.37], [7.8, 8.99, 5.07], [7.8, 6.36, 5.83], [5.57, 8.47, 6.55], [10.02, 5.83, 7.34], [7.8, 7.95, 8.07], [7.8, 5.32, 8.8], [5.57, 7.43, 9.52], [10.02, 4.77, 10.31], [7.82, 6.92, 11.03], [5.57, 8.92, 11.74], [10.02, 6.41, 12.41], [7.81, 5.74, 13.74], [7.88, 8.45, 13.84], [10.02, 6.29, 15.12], [5.57, 8.83, 15.73], [7.81, 6.81, 16.48], [7.8, 9.39, 17.16], [5.57, 7.32, 17.98], [7.8, 5.2, 18.69], [7.8, 7.84, 19.43], [10.02, 5.72, 20.16], [5.57, 8.36, 20.95], [7.8, 6.25, 21.67], [7.8, 8.87, 22.42], [10.03, 6.75, 23.14], [5.57, 9.41, 23.93], [7.8, 7.28, 24.64], [1.11, 3.47, 13.74]], "top_of_the_easiest_route_A": [[1.11, 3.7, 0.08], [1.11, 1.07, 0.3], [-1.11, 3.19, 1.47], [3.34, 0.53, 25.36], [-1.11, 3.08, 26.03], [5.57, 3.7, 0.08], [5.57, 1.07, 0.3], [3.34, 3.19, 1.47], [7.8, 0.53, 25.36], [3.34, 3.08, 26.03], [3.34, 8.43, 0.08], [3.34, 5.8, 0.3], [1.11, 7.92, 1.47], [5.57, 5.26, 25.36], [1.11, 7.8, 26.03], [7.8, 8.43, 0.08], [7.8, 5.8, 0.3], [5.57, 7.92, 1.47], [10.03, 5.26, 25.36], [5.57, 7.8, 26.03], [3.34, 0.63, 2.08], [1.11, 2.66, 2.86], [1.11, 0.06, 3.56], [3.33, 2.13, 4.35], [1.1, 4.25, 5.05], [1.1, 1.62, 5.82], [-1.13, 3.73, 6.52], [3.32, 1.09, 7.31], [1.09, 3.19, 8.02], [1.09, 0.57, 8.81], [-1.15, 2.69, 9.49], [3.31, 0.03, 10.28], [1.08, 2.17, 11.02], [-1.18, 4.23, 11.72], [3.33, 1.6, 12.37], [1.16, 1.06, 13.77], [3.36, 1.56, 15.13], [1.14, 2.03, 16.58], [1.16, 4.69, 17.26], [-1.09, 2.62, 17.95], [1.14, 0.47, 18.73], [1.13, 3.11, 19.48], [3.36, 0.99, 20.18], [-1.1, 3.63, 20.96], [1.13, 1.52, 21.68], [1.12, 4.15, 22.44], [3.35, 2.02, 23.15], [-1.11, 4.68, 23.93], [1.12, 2.56, 24.65], [7.79, 0.62, 2.09], [5.56, 2.66, 2.86], [5.56, 0.06, 3.56], [7.79, 2.13, 4.35], [5.56, 4.25, 5.05], [5.55, 1.62, 5.82], [3.32, 3.73, 6.52], [7.78, 1.09, 7.31], [5.55, 3.2, 8.03], [5.54, 0.56, 8.79], [3.32, 2.69, 9.49], [7.77, 0.03, 10.27], [5.55, 2.14, 10.99], [3.32, 4.18, 11.7], [7.78, 1.66, 12.4], [5.54, 1.02, 13.77], [5.52, 3.65, 13.53], [7.76, 1.29, 15.17], [3.34, 4.12, 15.8], [5.62, 2.1, 16.51], [5.6, 4.67, 17.18], [3.38, 2.6, 18.01], [5.59, 0.48, 18.72], [5.6, 3.11, 19.46], [7.81, 1.0, 20.17], [3.36, 3.64, 20.97], [5.58, 1.53, 21.68], [5.58, 4.15, 22.43], [7.8, 2.02, 23.14], [3.35, 4.68, 23.94], [5.58, 2.56, 24.65], [5.56, 5.35, 2.09], [3.34, 7.39, 2.86], [3.33, 4.79, 3.56], [5.56, 6.85, 4.35], [3.33, 8.98, 5.05], [3.33, 6.35, 5.81], [1.09, 8.46, 6.53], [5.55, 5.81, 7.32], [3.31, 7.93, 8.02], [3.31, 5.29, 8.77], [1.09, 7.41, 9.49], [5.53, 4.75, 10.29], [3.3, 6.87, 10.97], [1.09, 8.91, 11.78], [5.5, 6.36, 12.38], [3.3, 5.74, 13.74], [3.32, 8.36, 13.62], [5.51, 6.3, 15.15], [1.16, 8.85, 15.76], [3.35, 6.81, 16.52], [3.37, 9.4, 17.22], [1.14, 7.32, 18.02], [3.37, 5.2, 18.72], [3.36, 7.83, 19.47], [5.6, 5.72, 20.18], [1.13, 8.36, 20.99], [3.36, 6.24, 21.68], [3.36, 8.87, 22.44], [5.58, 6.75, 23.15], [1.12, 9.41, 23.94], [3.35, 7.28, 24.65], [10.02, 5.35, 2.09], [7.79, 7.39, 2.86], [7.79, 4.79, 3.56], [10.02, 6.85, 4.35], [7.78, 8.98, 5.05], [7.78, 6.35, 5.8], [5.55, 8.46, 6.53], [10.0, 5.81, 7.31], [7.78, 7.93, 8.02], [7.77, 5.3, 8.77], [5.54, 7.41, 9.49], [9.98, 4.76, 10.26], [7.77, 6.89, 10.95], [5.54, 8.91, 11.72], [9.98, 6.31, 12.38], [7.71, 5.96, 13.75], [7.8, 8.46, 13.34], [10.05, 6.36, 15.14], [5.54, 8.82, 15.79], [7.82, 6.77, 16.5], [7.8, 9.35, 17.26], [5.58, 7.32, 18.02], [7.82, 5.19, 18.68], [7.82, 7.83, 19.47], [10.04, 5.72, 20.2], [5.59, 8.36, 20.98], [7.81, 6.24, 21.67], [7.81, 8.87, 22.43], [10.04, 6.75, 23.16], [5.58, 9.41, 23.94], [7.8, 7.28, 24.64], [-0.22, 3.79, 14.71]]}, "notes_on_the_results": {"doubts": ["For Zr as an interstitial, or on a site beside an interstitial Mo atom, at the boundary: in this narrow cell it can travel through its periodic image, by a closed row of displaced atoms or by leaving a part of itself behind, which is no lone defect's route. Such forms, and the hops whose proposed paths do so, were set aside. ", "For Zr as an interstitial, or on a site beside an interstitial Mo atom, at the boundary: its highest hop along [1-10] moves 5 atoms at once, by 11.1 Å in all, in a cell only 8.9 Å wide, so its barrier may depend on that width.", "For Zr as an interstitial, or on a site beside an interstitial Mo atom, at the boundary: its highest hop along [22-1] moves 4 atoms at once, by 8.4 Å in all, in a cell only 8.9 Å wide, so its barrier may depend on that width."]}, "run_times": ["search for forms and paths on the learned potential PET-MAD, 43 runs (127 to 145 atoms): 2 to 2,802 s each on 8 vCPUs (AMD EPYC, Intel Xeon).", "search for forms and paths on the learned potential PET-MAD, 3 runs (143 to 145 atoms): 1,898 to 4,055 s each on 16 vCPUs (AMD EPYC, Intel Xeon).", "force constants on the learned potential PET-MAD, from which DFT's optimiser starts, 34 runs (143 to 145 atoms): 28 to 217 s each on 8 vCPUs (AMD EPYC, Intel Xeon).", "r²SCAN relaxations of forms, paths and saddles in the DFT code, 45 runs (143 to 145 atoms): 14 to 267 s each on one H100.", "r²SCAN single point, with a search for lower electronic states, in the DFT code, 23 runs (127 to 145 atoms): 33 to 60 s each on one H100.", "PBEsol stresses of the perfect crystal, for its lattice, in the DFT code (1 atoms): 5 s on 16 vCPUs (AMD EPYC).", "PBEsol single point, with a search for lower electronic states, in the DFT code, 13 runs (127 to 145 atoms): 21 to 34 s each on one H100.", "RPBE stresses of the perfect crystal, for its lattice, in the DFT code (1 atoms): 4 s on 16 vCPUs (AMD EPYC).", "RPBE single point, with a search for lower electronic states, in the DFT code, 13 runs (127 to 145 atoms): 16 to 31 s each on one H100.", "r²SCAN single point, with a search for lower electronic states, in the DFT code (144 atoms): 53 s on one H200.", "PBEsol single point, with a search for lower electronic states, in the DFT code (144 atoms): 33 s on one H200.", "RPBE single point, with a search for lower electronic states, in the DFT code (144 atoms): 27 s on one H200.", "r²SCAN relaxations of forms, paths and saddles in the DFT code, 5 runs (127 to 128 atoms): 459 to 1,427 s each on 8 vCPUs (AMD EPYC 9755).", "r²SCAN single point, with a search for lower electronic states, in the DFT code (128 atoms): 265 s on 16 vCPUs (AMD EPYC).", "PBEsol single point, with a search for lower electronic states, in the DFT code (128 atoms): 143 s on 16 vCPUs (AMD EPYC).", "RPBE single point, with a search for lower electronic states, in the DFT code (128 atoms): 108 s on 16 vCPUs (AMD EPYC)."]}